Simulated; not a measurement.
{"series": "HfO2 with 1 X on cation sites and 1 anion vacancy, in a cell of 32 formula units, as a (111) film at -1% strain", "what_changes": "the element X", "about": "These values are gathered from the members' own records, and the series may have further members that aren't given here. A pair of members is compared in the methods that have both. The methods disagree on it if two put it in opposite orders, each by more than any stated margin, and it's otherwise too close to tell if one is within that margin. Signs are counted likewise. A percentage is null where the mean size is within the margin. Agreement between methods doesn't show that they're right.", "quantities": [{"quantity": "the monoclinic (P2₁/c) phase's energy over that of the polar phase in the film's named orientation, in meV per formula unit"}, {"quantity": "the tetragonal (P4₂/nmc) phase's energy over that of the polar phase in the film's named orientation, in meV per formula unit"}, {"quantity": "the best-oriented polar phase's energy over that of the polar phase in the film's named orientation, in meV per formula unit"}, {"quantity": "the polar phase's gap, in eV", "methods_and_checks": ["DFT, from structures that the learned potential PET-MAD proposed. Each semilocal functional has its own relaxations, and any other method is a single point on those of r²SCAN+rVV10. A film is a bulk cell, strained from its own composition's stress-free polar phase. The gap counts a defect's level. The nearest checks against measurements follow. The HSE06 gap, against a film of Hf0.5Zr0.5O2: 6% too high on 1 value (mark 10%). This met our marks."], "agreement": {"margin": 0.03, "all methods": {"on_each_pair's_order": {"agree": 4, "disagree": 0, "too_close_to_tell": 2}}}}, {"quantity": "the barrier to uniform reversal by the tetragonal structure, in meV per formula unit"}, {"quantity": "the barrier to uniform reversal across the cation planes, in meV per formula unit"}, {"quantity": "the barrier on the lowest free path found, in meV per formula unit"}, {"quantity": "the polarisation that reverses by the tetragonal structure, in μC/cm²", "methods_and_checks": ["DFT, from structures that the learned potential PET-MAD proposed. Each semilocal functional has its own relaxations, and any other method is a single point on those of r²SCAN+rVV10. A film is a bulk cell, strained from its own composition's stress-free polar phase. The nearest checks against measurements follow, for r²SCAN+rVV10. The polarisation by the tetragonal route, against spontaneous ones inferred from Y-doped HfO2 films: 12% off on 3 values (mark 20%). This met our marks. That polarisation, against √3 times the remanent one of (111) HfO2 films with Ce, Y or Zr: 2.1 times as large on 5 values (mark 20%); the changes are 46% off; 2 of 2 go the right way. This missed our marks. A remanent value counts only the part of a film that is polar and switches."], "agreement": {"margin": 0.3, "all methods": {"on_each_pair's_order": {"agree": 3, "disagree": 0, "too_close_to_tell": 3}}}}, {"quantity": "the polarisation that reverses across the cation planes, in μC/cm²", "methods_and_checks": ["DFT, from structures that the learned potential PET-MAD proposed. Each semilocal functional has its own relaxations, and any other method is a single point on those of r²SCAN+rVV10. A film is a bulk cell, strained from its own composition's stress-free polar phase. The nearest checks against measurements follow, for r²SCAN+rVV10. The polarisation by the tetragonal route, against spontaneous ones inferred from Y-doped HfO2 films: 12% off on 3 values (mark 20%). This met our marks. That polarisation, against √3 times the remanent one of (111) HfO2 films with Ce, Y or Zr: 2.1 times as large on 5 values (mark 20%); the changes are 46% off; 2 of 2 go the right way. This missed our marks. A remanent value counts only the part of a film that is polar and switches."], "agreement": {"margin": 0.3, "all methods": {"on_each_pair's_order": {"agree": 5, "disagree": 0, "too_close_to_tell": 1}}}}]}